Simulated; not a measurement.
{"formula": "VH3C8O5", "space_group": "I4_122", "property": "a calculation that gave no result", "of": {"calculation": "magnetocrystalline anisotropy", "settings": {"functional": "r2SCAN", "self-consistent": true}}, "method": {"name": "magnetocrystalline anisotropy, for the crystal as relaxed in r²SCAN+rVV10", "program": "dft"}, "notes": ["The remaining notes are on the crystal's structure and ground state.", "Without a U, the gap in r²SCAN+rVV10 of a compound with moments on an open d shell can be several times too narrow.", "r²SCAN+rVV10 can choose the wrong magnetic order, or give one to a crystal that really has none."], "caution": "The crystal's structure or ground state is in some doubt; see the notes after the results.", "structure": {"cell": {"a": 15.008, "c": 11.866}, "sites": [["V", "8e", 0.1983, 0.8017, 0], ["H", "8c", 0, 0, 0.1098], ["H", "16g", 0.0707, 0.6245, 0.8288], ["C", "8c", 0, 0, 0.201], ["C", "8c", 0, 0, 0.4381], ["C", "16g", 0.0402, 0.5689, 0.8721], ["C", "16g", 0.0422, 0.5677, 0.9893], ["C", "16g", 0.0924, 0.6391, 0.0481], ["O", "8f", 0.7594, 0.25, 0.125], ["O", "16g", 0.1044, 0.711, -0.0062], ["O", "16g", 0.12, 0.6232, 0.146]], "relaxed_in": "r²SCAN+rVV10", "starting_structure": "a measured one from the Crystallography Open Database"}, "ground_state": {"method": "r²SCAN+rVV10", "program": "dft", "energy_above_hull_meV_per_atom": 181, "magnetic_order": "ferromagnetic", "kind_of_order_is_decided_in_this_method": false}, "notes_on_the_results": {"notes": ["The anisotropy is not settled, since a self-consistent run with spin–orbit coupling didn't converge. The finest k-mesh has 27 points, with a smearing of 0.05 eV.", "The remaining notes are on the crystal's structure and ground state.", "The magnetic order is undecided, since the lowest states are too close to rank with confidence."]}, "run_times": {"this_calculation": ["r²SCAN single point with force-theorem magnetic anisotropy, stopped by an error (68 atoms, 3×3×3 k-mesh, spin-polarised): 18 min on 16 vCPUs (AMD EPYC).", "r²SCAN single point (68 atoms, 3×3×3 k-mesh, spin-polarised): 10 min on 16 vCPUs (AMD EPYC).", "pymatgen, Ewald sums of magnetic dipoles: 1 s on 4 vCPUs (AMD EPYC).", "r²SCAN+SOC single point, with its SCF unconverged, 2 runs (68 atoms, 3×3×3 k-mesh): 76 min to 2.7 h each on 16 vCPUs (AMD EPYC).", "Together these used 71 vCPU-hours."]}}